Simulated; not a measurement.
{"formula": "CsFeF3", "space_group": "Cmmm", "property": "relaxed structure and formation energy", "method": {"name": "r²SCAN+U (U = 2.5 eV on Fe)", "program": "dft", "known_error": "On oxides and halides with a U in our tests, it missed measured formation enthalpies by 0.03 eV per atom and volumes by 1% on average. Its competing phases and elements may have used any of our builds. Put on one zero, their energies agreed within 0.13 meV per atom in nine of ten, but about one magnetic run in fifty ended in another state."}, "notes": ["A learned potential took the relaxation's first steps, and DFT finished it. No distortion of lower symmetry was looked for, except any that an order of spins or orbitals brings, so the crystal may be unstable against one.", "The hull is built from a list of measured and predicted phases of these elements, in the same method. Most of those were relaxed by a learned potential and then loosely by DFT, which in a few left the potential's cell as it was.", "The energies of the metals with a U, and of O₂, F₂ and Cl₂, each have a shift that is fitted to measured formation enthalpies.", "In our tests on fluorides of Cr and Co, the method favoured the metal's higher valence by about 0.2 eV per metal atom, which bears on the energy above the hull.", "A label such as F1 counts that element's sites, in the structure's order.", "The formation energy is relative to bcc Cs, Fe's fitted energy and F₂'s fitted energy.", "Its gap is called direct or indirect in the zone of the magnetic cell, which is twice as large as the crystal's primitive cell and folds its bands.", "In our tests on five chlorides and bromides, the gap in r²SCAN with a U was up to 1.5 eV too narrow. We have tested no fluoride, whose gap may be several eV too narrow.", "r²SCAN+U can choose the wrong magnetic order, or give one to a crystal that really has none.", "With a U, an order of the d orbitals can distort a crystal far more than it really does."], "caution": "Some of these results are doubtful; see the notes after them.", "values": {"formation_energy_eV_per_atom": -2.738, "energy_above_hull_meV_per_atom": 20, "band_gap_eV": 3.36, "gap_is_direct": true, "least_direct_gap_eV": 3.36, "density_g_per_cm3": 5.24, "volume_Å3_per_atom": 15.58, "magnetic_order": "antiferromagnetic", "kind_of_order_is_decided_in_this_method": true, "net_moment_μB_per_formula_unit": 0.0, "dimensions_of_bonding": 3, "is_polar": false, "nearest_neighbours_Å": {"Fe–F": 2.12, "Cs–F": 2.96}, "neighbours": {"Cs": "12 F (2 at 2.96 and 10 at 3.03 Å) [CsF₁₂ cuboctahedron]", "Fe": "6 F (4 at 2.12 and 2 at 2.17 Å) [FeF₆ octahedron]", "F1": "2 Fe at 2.17 Å (180° apart) and 4 Cs (2 at 2.96 and 2 at 3.03 Å)", "F2": "2 Fe at 2.12 Å (180° apart) and 4 Cs at 3.03 Å"}, "shortest_distances_of_other_pairs_Å": {"Cs–Fe": 3.67}, "lowest_mixture_of_other_formulas": [{"formula": "Cs4Fe3F10", "space_group": "Cmce", "share_of_atoms": 0.85, "formation_energy_eV_per_atom": -2.779, "structure_is_from": "the Materials Project"}, {"formula": "FeF2", "space_group": "P4_2/mnm", "share_of_atoms": 0.15, "formation_energy_eV_per_atom": -2.537, "structure_is_from": "the Materials Project"}], "energy_above_that_mixture_meV_per_atom": 4}, "measured": ["Measured on CsFeF3 (6H hexagonal perovskite, P63/mmc): saturation moment per atom 0.262 μB (4.2 K).", "Measured on CsFeF3 (6H, P63/mmc): saturation moment per atom 0.28 μB.", "Measured on CsFeF3 (P63/mmc): volume 16.31 Å³/atom (diffraction)."], "structure": {"cell": {"a": 5.919, "b": 6.068, "c": 4.337}, "sites": [["Cs", "2a", 0, 0, 0], ["Fe", "2c", 0.5, 0, 0.5], ["F", "2b", 0.5, 0, 0], ["F", "4f", 0.25, 0.25, 0.5]], "relaxed_in": "r²SCAN+U (U = 2.5 eV on Fe)", "before_relaxation": {"source": "a calculated one from the Materials Project", "space_group": "Pm-3m", "cell": {"a": 4.312}, "sites": [["Cs", "1a", 0, 0, 0], ["Fe", "1b", 0.5, 0.5, 0.5], ["F", "3c", 0, 0.5, 0.5]]}}, "notes_on_the_results": {"notes": ["The crystal's relaxation began in space group Pm-3m with 5 atoms in the primitive cell, and didn't keep that symmetry.", "Through its 6 F, Fe shares corners with 6 Fe (Fe–F–Fe 180°). That count leaves out Cs.", "The crystal lies 20 meV per atom above another structure of this formula, one from the Materials Project in space group Cmcm. That structure has a formation energy of −2.758 eV per atom and 16.3 Å³ per atom, and is listed with 30 atoms in its primitive cell. On its own mesh of k-points, that structure's gap is 3.3 eV in r²SCAN+U (a full calculation may find another magnetic order, and a gap that differs by about 1 eV).", "Occupations of the d shells' natural orbitals, out of 1 for each spin, with U = 2.5 eV on Fe: Fe, majority 1.00 × 3, 0.99 × 2 and minority 1.00, 0.08, 0.07, 0.03 × 2.", "The electrons with a U may settle in several states, and this is the lowest that a search found in this cell. The orbitals with a U have less symmetry than the starting structure, and the atoms were free to follow."]}, "run_times": {"relaxation_and_ground_state": ["r²SCAN+U single point, 3 runs (5 atoms, 108 k-points, spin-polarised): 5 to 7 s each on 4 vCPUs (AMD EPYC), summing to 18 s.", "r²SCAN+U search for the lowest filling of the orbitals, 3 runs (spin-polarised, light settings): from 7 s (10 atoms, 16 k-points) to 22 s (5 atoms, 32 k-points) on 4 vCPUs (AMD EPYC), summing to 43 s.", "r²SCAN+U single point, 17 runs: from 5 s (5 atoms, 96 k-points, light settings) to 10 s (20 atoms, 24 k-points, spin-polarised, light settings) on 4 vCPUs (AMD EPYC), summing to 2.1 min.", "r²SCAN+U relaxation, 3 runs (5 atoms, 108 k-points, spin-polarised): from 10 s (4 steps) to 12 s (5 steps) on 4 vCPUs (AMD EPYC), summing to 33 s.", "r²SCAN+U relaxation, 2 runs (spin-polarised): 10 s (5 atoms, 500 k-points, 2 steps) and 15 s (10 atoms, 288 k-points, 4 steps) on 16 vCPUs (AMD EPYC).", "r²SCAN+U single point with band energies, 2 runs (10 atoms, 288 k-points, spin-polarised): 12 s (bands at 92 k-points) and 12 s (bands at 20 k-points) on 16 vCPUs (AMD EPYC).", "Together these used 28 vCPU-minutes."]}}